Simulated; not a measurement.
{"formula": "Al2GeO4", "space_group": "Ama2", "property": "band gap under pressure", "method": {"name": "r²SCAN, from cells of slightly less and more volume with the shape and atoms relaxed, at 0 K", "program": "dft", "known_error": "In our tests of r²SCAN on nine mostly stiff crystals without moments, the gap's dE/d ln V was on average 1.0 eV from the measured one and its dE/dP 7 meV per GPa, though a soft crystal's error per GPa can be many times that."}, "notes": ["The remaining notes are on the crystal's structure and ground state.", "The gap in r²SCAN is typically 20 to 30% too narrow, by our tests."], "caution": "Some of these results are doubtful; see the notes after them.", "structure": {"cell": {"a": 8.102, "b": 9.571, "c": 4.963}, "sites": [["Al", "8c", 0.0522, 0.1677, 0], ["Ge", "4b", 0.25, 0.0825, 0.4914], ["O", "4a", 0, 0, 0.0708], ["O", "4b", 0.25, 0.1882, 0.1622], ["O", "8c", 0.0763, 0.2042, 0.6511]], "relaxed_in": "r²SCAN", "starting_structure": "a guess, made by putting other elements into another crystal's structure, and relaxing or resizing it with learned potentials"}, "values": {"gap_slope_with_pressure_meV_per_GPa": 60.0, "gap_slope_with_log_volume_eV": -3.54, "least_direct_gap_slope_with_log_volume_eV": null, "hydrostatic_bulk_modulus_GPa": 59.1}, "ground_state": {"method": "r²SCAN", "program": "dft", "energy_above_hull_meV_per_atom": 139, "band_gap_eV": 4.59, "magnetic_order": "none"}, "notes_on_the_results": {"notes": ["With 2% less and more volume (steps of 0.02 in ln V), and the shape and atoms relaxed, the pressure changes by +1.19 and −1.17 GPa, which is a bulk modulus of 59.1 GPa. Each 1% of volume changes a by 0.21%, b by 0.54% and c by 0.25%.", "The r²SCAN gap changes by +74 meV when squeezed and by −68 meV when stretched, so dE/d ln V is −3.54 eV and dE/dP is 60.0 meV per GPa.", "The least direct gap changes by −22 meV when squeezed and by −4 meV when stretched. Those make no single slope. The squeezed side alone gives a dE/d ln V of 1.08 eV and the stretched side −0.19, and neither counts as a result."]}, "run_times": {"this_property": ["r²SCAN relaxation in a fixed cell, 8 runs (14 atoms, 240 k-points): from 10 s (2 steps) to 27 s (5 steps) on 16 vCPUs (AMD EPYC), summing to 2.3 min.", "r²SCAN single point with band energies, 3 runs (14 atoms, bands at 43 k-points): from 14 s to 22 s (both of those: 48 k-points) on 4 vCPUs (AMD EPYC), summing to 54 s.", "Together these used 41 vCPU-minutes."]}}